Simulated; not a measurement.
{"formula": "Sr4Mg3In", "space_group": "P4/mmm", "property": "plasma frequency and Fermi velocity", "method": {"name": "r²SCAN", "program": "The DFT code and BoltzTraP2 26.3.1", "known_error": "In our tests on 28 metals, its plasma frequencies missed the measured ones by 13% in the median and were mostly too high, most of all in the magnets Fe and FeSn, at 1.7 and 2.6 times the measured."}, "notes": ["BoltzTraP2 interpolated the bands from 1224 irreducible k-points. The sums over the Fermi surface are at 300 K, without spin–orbit coupling. The plasma frequency is Drude's, unscreened. All electrons are taken to have one mean free path λ, which isn't calculated. Correlations that make electrons heavier are left out."], "values": {"plasma_frequency_eV": 4.08, "rms_fermi_velocity_1e5_m_per_s": 5.41, "resistivity_times_mean_free_path_1e-16_ohm_m2": 17.4, "lowest_plasma_frequency_eV": 3.69, "highest_plasma_frequency_eV": 4.26, "resistivity_times_mean_free_path_along_best_axis_1e-16_ohm_m2": 16.0, "resistivity_times_mean_free_path_along_worst_axis_1e-16_ohm_m2": 21.3}, "structure": {"cell": {"a": 4.132, "c": 16.859}, "sites": [["Sr", "2g", 0, 0, 0.128], ["Sr", "2g", 0, 0, 0.3837], ["Mg", "1c", 0.5, 0.5, 0], ["Mg", "2h", 0.5, 0.5, 0.2547], ["In", "1d", 0.5, 0.5, 0.5]], "relaxed_in": "r²SCAN", "starting_structure": "a calculated one from the Alexandria database"}, "ground_state": {"method": "r²SCAN", "program": "dft", "energy_above_hull_meV_per_atom": 57, "magnetic_order": "none"}, "notes_on_the_results": {"notes": ["The plasma frequency is 4.26 eV in the ab plane and 3.69 along c, with a root mean square of 4.08. On their own k-mesh, these sums have 0.78 states per eV and atom at the Fermi level.", "The resistivity times λ is 16.0 × 10⁻¹⁶ Ω m² in the ab plane and 21.3 along c, with a harmonic mean of 17.4."]}, "run_times": {"this_property": ["r²SCAN single point with band energies (8 atoms, 196 k-points, bands at 40 k-points): 16 s on 4 vCPUs (AMD EPYC).", "r²SCAN single point with band energies, 8 runs (8 atoms, 196 k-points): from 8 s (bands at 84 k-points) to 30 s (bands at 1,224 k-points) on 16 vCPUs (AMD EPYC), summing to 1.9 min.", "BoltzTraP2, band interpolation and Boltzmann transport, 5 runs (8 atoms, 8 bands): from 5 s (40 irreducible k-points) to 20 s (1,224 irreducible k-points) on 4 vCPUs (AMD EPYC), summing to 47 s.", "Together these used 35 vCPU-minutes."]}}